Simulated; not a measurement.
{"fragment": "Al(CH3)F2", "formula": "AlCH3F2", "face": "Ru(0001)", "about": "Part of a network of reactions for the thermal atomic layer deposition of Ru on itself. The slab was cut from the crystal at rev-vdW-DF2's lattice (a = 2.711, c = 4.276 Å), and is 6.4 Å thick, with its lowest 50% of atoms held. In rev-vdW-DF2's tests of this slab with Cl, CO and an adatom, a finer k-mesh than the energies' moved an energy of adsorption by up to 0.01 eV (0.5%), a wider cell (where the site was the same) by 0.01 eV (0.6%), and more held layers by 0.07 eV (3.3%), where the percentages are of those energies' mean size.", "method": "Plane-wave PAW DFT. rev-vdW-DF2 made the structures and vibrations, from starts that learned potentials proposed, and r²SCAN+rVV10, optB88-vdW and RPBE are single points on those structures. optB88-vdW is close kin to rev-vdW-DF2, so their agreement shows little, and RPBE has no dispersion, so it binds large fragments too weakly. A star marks what is adsorbed. Each fragment is alone in its cell on a clean face, where a film that grows is crowded and rough. Energies are electronic, with no zero-point energy unless they say so. The slab is Ru64, with its lowest 32 atoms held, in a cell of 1.02 nm² by 25 Å, with a dipole correction. Its k-mesh is 2×2 shifted for structures and 3×3 shifted for energies, which are extrapolated from a Gaussian smearing of 0.2 eV. Each energy had a search for lower electronic states. rev-vdW-DF2's also tested for a magnet, and the other methods have spin only where it found one. Free molecules and solids were relaxed in rev-vdW-DF2 too, in cells and meshes of their own, and each method has one cutoff for them and the slab. Atoms count as bonded within 1.22 times the sum of their covalent radii plus 0.1 Å, and hollows of different stacking aren't told apart. Wavenumbers are with the slab held still, so by the reduced mass the stretch of a bond to one of its atoms is too low, by up to about half where that atom is much the lighter.", "search": "The learned potential PET-MAD relaxed 112 starts, which were made by docking it at random sites. It then tried 64 changes to the lowest. Another learned potential relaxed 144 more starts. DFT relaxed 5 of the proposed structures.", "known_errors": ["Against 9 binding energies of H, O and small molecules on Ru, Rh and Ir, derived from measurements, the mean absolute error was 0.33 eV (29% of the mean size) in rev-vdW-DF2, 0.49 (43%) in r²SCAN+rVV10, 0.33 (29%) in optB88-vdW and 0.29 (25%) in RPBE. In rev-vdW-DF2, all of them were too strong. RPBE's error is mostly that of NH₃ and two alkanes, which it binds too weakly or not at all. In rev-vdW-DF2, 7 differences between them of over 0.2 eV (0.61 on average) were 25% off, and 100% had the right sign. So rev-vdW-DF2 missed our pass mark (0.2 eV and 25%, with differences under 50% off and 85% right in sign). Trends between faces are barely tested. No measured case had a halogen, a precursor or a large ligand, or was on Mo or a compound.", "In all 26 whole reactions that were checked against tabulated enthalpies (of metal halides, carbonyls and RuO₄), all four methods put the way from the gaseous precursor to the film too far uphill, by a mean 1.6 to 1.9 eV a molecule (47% to 57% of the mean size). Their spread doesn't show this error, and how it's shared among the steps is unknown.", "A random 75 early fragments were searched again, about three times as hard and from another seed. In rev-vdW-DF2 that found a state over 0.1 eV lower (3% of a mean formation energy) in 6 of them, by at most 0.8 eV. The larger ones among them had had about 50 to 65 starts on PET-MAD, where later ones have 112."], "first_starts_that_became_something_else_on_PET-MAD": {"AlF2* + CH3*": 14}, "adsorption_energy_eV": {"reaction": "Al(CH3)F2(g) → Al(CH3)F2*", "rev-vdW-DF2": -1.41, "r²SCAN+rVV10": -1.83, "optB88-vdW": -1.45, "RPBE": -0.59, "range": "1.24 eV, 94% of their mean size (0.42 eV without RPBE)", "signs": "agree"}, "formation_energy_eV": {"reaction": "Al(solid) + CH4(g) + 2 HF(g) → Al(CH3)F2* + 1.5 H2(g)", "rev-vdW-DF2": -3.47, "r²SCAN+rVV10": -3.86, "optB88-vdW": -3.8, "RPBE": -2.47, "range": "1.39 eV, 41% of their mean size (0.39 eV without RPBE)", "signs": "agree"}, "desorption": {"about": "Whole, by detailed balance with an ideal gas, assuming that every collision sticks with no barrier, on 15 sites a nm². It may react sooner. The adsorbate's atoms vibrate harmonically on a rigid slab, with imaginary modes and those under 50 cm⁻¹ raised to that, which understates the entropy of what is loosely bound.", "°C": [200, 300, 400], "rev-vdW-DF2_zero_point_change_on_adsorbing_eV": 0.01, "free_energy_of_adsorption_at_10_Pa_eV": {"rev-vdW-DF2": [-0.12, 0.14, 0.4], "r²SCAN+rVV10": [-0.54, -0.28, -0.02], "optB88-vdW": [-0.16, 0.1, 0.35], "RPBE": [0.7, 0.96, 1.21]}, "log10_rate_constant_per_s": {"rev-vdW-DF2": [2.7, 5.1, 6.8], "r²SCAN+rVV10": [-1.8, 1.5, 3.7], "optB88-vdW": [2.2, 4.8, 6.5], "RPBE": [11.4, 12.3, 13.0], "range": [13.2, 10.8, 9.3], "range_without_RPBE": [4.5, 3.6, 3.1]}}, "in_rev-vdW-DF2": {"bonded": "Al to 3 Ru; F to 1 Ru (×2)", "bonds_to_the_slab_Å": {"Al1–Ru(s)": [2.64, 2.94, 2.94], "F6–Ru(s)": [2.23], "F7–Ru(s)": [2.24]}, "own_bonds_Å": {"Al1–C2": 1.95, "C2–H3": 1.1, "C2–H4": 1.1, "C2–H5": 1.1, "Al1–F6": 1.76, "Al1–F7": 1.76}, "bader_charge_e": -0.05, "bader_charges_e": {"Al1": 2.29, "C2": -0.7, "H3": 0.01, "H4": 0.01, "H5": 0.01, "F6": -0.83, "F7": -0.83}, "work_function_eV": {"clean": 5.3, "with_it": 5.33}, "d_band_centre_of_the_bonded_atoms_when_clean_eV": -1.46, "largest_move_of_a_slab_atom_Å": 0.05, "wavenumbers_cm-1": "49 82 87 93 98 144 188 212 250 312 520 584 647 665 673 1158 1389 1401 2935 3015 3028", "structure_Å": "Al1 0.00 0.00 2.34; C2 -1.02 -0.59 3.90; H3 -2.02 -0.14 3.91; H4 -1.14 -1.68 3.90; H5 -0.49 -0.30 4.83; F6 1.66 -0.60 2.26; F7 0.31 1.73 2.26; Ru(s) -1.07 -0.61 0.01; Ru(s) 0.32 1.79 0.03; Ru(s) 1.70 -0.61 0.03"}, "doubts": ["Some of these results are doubtful; see the notes after them."], "notes_on_the_results": {"doubts": ["In DFT 3 of its 5 starts didn't stay whole, and the lowest of those became AlF2* + CH3*, so this minimum may be a high and short-lived one, whose energy is no guide to how strongly the face binds it."]}, "run_times": ["a search for a fragment's poses with the learned potential PET-MAD (71 atoms): 388 s on 16 vCPUs (AMD EPYC).", "relaxations with a learned potential, and not DFT (71 atoms): 19 s on one shared H100.", "rev-vdW-DF2 relaxation of a slab, 6 runs (64 to 71 atoms): 29 to 834 s each on 16 vCPUs (AMD EPYC, Intel Xeon).", "rev-vdW-DF2 single point on a slab, with a search for lower electronic states, 3 runs (64 to 71 atoms): 18 to 319 s each on 16 vCPUs (AMD EPYC).", "r²SCAN+rVV10 single point on a slab, with a search for lower electronic states, 2 runs (64 to 71 atoms): 115 to 172 s each on 16 vCPUs (AMD EPYC).", "optB88-vdW single point on a slab, with a search for lower electronic states, 2 runs (64 to 71 atoms): 35 to 72 s each on 16 vCPUs (AMD EPYC).", "RPBE single point on a slab, with a search for lower electronic states, 2 runs (64 to 71 atoms): 31 to 78 s each on 16 vCPUs (AMD EPYC, Intel Xeon).", "rev-vdW-DF2 force constants of an adsorbate by finite differences in the DFT code, 2 runs (71 atoms): 226 to 536 s each on 16 vCPUs (AMD EPYC, Intel Xeon)."]}